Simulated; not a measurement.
{"property": "core-level binding energies and their shifts (XPS)", "surface": "bare Ru(0001)", "species": "GaCl3 (gallium trichloride), adsorbed whole. Its Ga is bonded to 3 Ru of the surface; 3 of its Cl are each bonded to 1 Ru of the surface.", "structure_from": "r²SCAN+rVV10 in our DFT code relaxed it, after a search with a learned potential. It's the lowest structure found in which the adsorbate stays whole, but the search also met a lower product of a reaction. In that functional it lies at -2.76 eV from the clean slab and the free adsorbate.", "series": ["Core levels after adsorption of compounds of Ga on bare Ru(0001), changing the ligands", "Core levels after adsorption of the compounds MCl3 on bare Ru(0001), changing the central atom M", "Core levels after adsorption of GaCl3 on the close-packed faces of bare metals, changing the metal", "Core levels after adsorption of GaCl3 on the metals, nitrides and oxides that meet in selective deposition, changing the surface", "Core levels after adsorption of GaCl3 on Ru(0001), changing how the surface is ended"], "slab": "The slab was cut from the bulk crystal, with 4 atomic layers. The lowest 2 are held at the bulk's places. Here its cell has 64 Ru, Ga and 3 Cl in all, on 1.01 nm², which makes 0.99 of the added species per nm².", "definition": "A binding energy is the energy that takes one electron out of that atom's core shell, with the other electrons relaxed and the nuclei held, as in the main line of an X-ray photoelectron spectrum (XPS). It counts from the Fermi level. For a shift from a gas, the clean face's work function is added. A shift is this line less the other, so that a positive one is a higher binding energy. Its initial-state part is the change in the depth of the shell's Kohn–Sham level without a hole, and its final-state part is the rest, which is negative where the hole is better screened. Satellites, multiplets and vibrations are left out.", "method": "Plane-wave PAW DFT in VASP 6.6.1, in r²SCAN, RPBE and PBEsol, all on that one structure, with a cutoff of 450 eV, real-space projectors, Gaussian smearing of 0.15 eV, a shifted 3×3 mesh, and the Coulomb kernel cut off across the vacuum. The PAW files are Ru, Ga_d and Cl_GW. Each energy is the difference of two self-consistent total energies, with and without the hole (ΔSCF). The hole is spherical and has no spin, and the rest of the core is frozen. The runs have no spin. The electron goes to the Fermi level. Our own classical correction, for a charge and its mirror image with the calculated dipole, takes out the repulsion of the hole's periodic images. Charges are Bader's, from critic2, and count the hole's own. They're only a rough guide to a shift, since a hole makes its atom's basin swell, and the border between two atoms of one element moves easily. So a species' gain of Bader electrons overstates what the hole draws from the slab, most of all where its atom is bonded to the surface. A bond here is a distance within about 0.4 Å of the sum of two covalent radii.", "scale": "The calculation gives only differences, so each functional is made to match one measured line of each element, which no shift depends on: Ga 2p3/2 at 1116.4 eV from the Fermi level in gallium (as given by the X-Ray Data Booklet); Cl 2p3/2 at 207.39 eV in HCl gas (as given by Beach, 1985); Ru 3d5/2 at 280 eV from the Fermi level in ruthenium (as given by the X-Ray Data Booklet).", "known_errors": "Our lab check was on faces of metals, clean and with atoms or small molecules. r²SCAN missed 19 measured shifts of the substrate's own top atoms by 0.07 eV on average, or 20% of their mean size (RPBE by 0.06 eV and PBEsol by 0.06 eV), and by 0.1 at most, and had the right sign in 15 of the 15 of 0.2 eV or more. It missed 34 binding energies by 0.20 eV on average, or 0.05% (RPBE by 0.26 eV and PBEsol by 0.27 eV), and by 0.7 at most. In a change of those from one species or surface to another it missed by 0.29 eV, or 23% of the changes' mean size. That met our own marks. It had no case like this one, with such a species on this sort of substrate, so these values' errors may be larger. The scale of Ga is set in a metallic crystal, and carries over to other materials less well. On such scales r²SCAN's binding energies of gases were off from measurements by -0.1 to +0.1 eV for Sn, -1.2 to -0.3 eV for Ti, -1.1 to -0.3 eV for Cr, +0.3 to +0.4 eV for Fe and +0.2 to +0.9 eV for Co (at most 0.3%), and no other element was tested. A distance between such a line and another element's has that error too, and shifts between like compounds should be surer. On the molecules by which we chose the PAW files, r²SCAN's shifts differed on average from those of all-electron PySCF, whose whole core relaxes, by 0.04 eV for Ga (2%; 4 molecules; 0.29 eV in the final-state part alone), 0.09 eV for Cl (3%; 7 molecules; 0.03 eV in the final-state part alone) and 0.34 eV for Ru (5%; 3 molecules; 0.07 eV in the final-state part alone). In tests on Al, Cu or Ru, a line moved by 0.02 eV on average and 0.07 at most with the holes twice as far apart, at the same coverage (6 holes, in PBEsol); by 0.01 eV on average and 0.02 at most with a finer k-mesh (6 holes, in PBEsol); by 0.04 eV on average and 0.14 at most with a cutoff of 600 eV and exact projectors (6 holes, in r²SCAN). At the top of a tall species the holes' distance moved one by 0.11 eV. No thicker slab of a metal was tested. No shift of a surface species from a free molecule was checked against measurements, and such a one also has the error of the face's vacuum level. The lines are for this coverage, and include the field of the species in the other cells. In three PBEsol tests outside metals, a quarter of the coverage moved a line by 0.14 to 0.37 eV, or 14 to 27% of the species' change to the vacuum level. A line also depends on its structure: bonds 0.02 Å shorter moved one molecule's Hf 4f by 0.22 eV.", "substrate": {"about": "Its own lines are of a hole in a supercell of 96 atoms of the bulk crystal, at the slab's calculated lattice. The scales' crystals have lattices of their own, so even a pure metal's line can differ a little from the one that sets its scale.", "binding_energy_eV": {"Ru 3d5/2": {"r²SCAN": 279.99, "RPBE": 280.0, "PBEsol": 279.99}}, "clean_face's_work_function_eV": {"r²SCAN": 5.05, "RPBE": 4.87, "PBEsol": 5.17}, "work_function_with_the_species_in_r²SCAN_eV": 4.98}, "lines": [{"line": "Ga 2p3/2", "atom": "Ga1", "which_is": "Ga in GaCl3, bonded to 3 Cl, and to 3 Ru of the surface", "atoms_like_it_with_itself": 1, "bond_lengths_ang": {"Cl": [2.25, 2.25, 2.25], "surface Ru": [2.54, 2.55, 2.55]}, "height_over_the_clean_face's_outermost_heavy_atom_ang": 2.0, "binding_energy_eV": {"r²SCAN": 1117.42, "RPBE": 1117.28, "PBEsol": 1117.23}, "in_r²SCAN": {"bader_charge_without_and_with_the_hole_e": [1.16, 1.22], "species'_gain_of_bader_electrons_with_the_hole": 0.88, "correction_for_the_hole's_images_already_included_eV": 0.0}}, {"line": "Cl 2p3/2", "atom": "Cl2", "which_is": "Cl in GaCl3, bonded to Ga, and to Ru of the surface", "atoms_like_it_with_itself": 3, "bond_lengths_ang": {"Ga": [2.25], "surface Ru": [2.63]}, "height_over_the_clean_face's_outermost_heavy_atom_ang": 2.6, "binding_energy_eV": {"r²SCAN": 198.64, "RPBE": 198.62, "PBEsol": 198.62}, "in_r²SCAN": {"bader_charge_without_and_with_the_hole_e": [-0.54, -0.01], "species'_gain_of_bader_electrons_with_the_hole": 0.61, "correction_for_the_hole's_images_already_included_eV": -0.02}}, {"line": "Ru 3d5/2", "atom": "Ru3", "which_is": "surface Ru bonded to 9 Ru, and to Ga and Cl of the species", "atoms_like_it_with_itself": 3, "bond_lengths_ang": {"Ru": "2.60 to 2.90", "species Ga": [2.55], "species Cl": [2.63]}, "height_over_the_clean_face's_outermost_heavy_atom_ang": 0.1, "binding_energy_eV": {"r²SCAN": 279.66, "RPBE": 279.67, "PBEsol": 279.7}, "shifts": [{"from": "the substrate's own line", "eV": {"r²SCAN": -0.33, "RPBE": -0.32, "PBEsol": -0.3}, "initial-state_part_in_r²SCAN_eV": -0.29, "final-state_part_in_r²SCAN_eV": -0.04}], "in_r²SCAN": {"bader_charge_without_and_with_the_hole_e": [-0.01, -0.28], "correction_for_the_hole's_images_already_included_eV": 0.0}}], "agreement_of_the_functionals": {"shifts_whose_sign_they_agree_on": 1, "shifts_whose_sign_they_disagree_on": 0, "their_mean_span": "0.04 eV, or 11% of the shifts' mean size"}, "clean_face's_top_atoms'_binding_energies_in_r²SCAN_eV": ["Ru bonded to 9 Ru, 0.0 Å deep: 279.65", "Ru bonded to 12 Ru, 2.0 Å deep: 280.16"], "structure": {"about": "In Å, with z along the outward normal. The atoms with lines are numbered, and the rest of the species and the slab's nearest atoms follow.", "cell_ang": [[10.788, 0.0, 0.0], [-5.394, 9.343, 0.0], [0.0, 0.0, 19.0]], "atoms": ["Ga1 0.00 0.00 0.00", "Cl2 -0.01 2.15 0.66", "Ru3 -0.01 1.68 -1.92", "Cl 1.87 -1.08 0.64", "Cl -1.86 -1.07 0.67", "Ru 1.43 -0.83 -1.93", "Ru -1.46 -0.83 -1.92", "Ru -1.36 2.33 -4.04", "Ru 1.34 2.33 -4.04", "Ru -1.38 3.91 -2.00", "Ru 1.35 3.92 -2.00", "Ru -0.01 0.00 -3.99", "Ru 2.72 1.59 -2.00", "Ru -2.75 1.58 -2.00", "Ru 2.68 -3.13 -2.00", "Ru 4.05 -0.76 -2.00", "Ru -4.08 -0.76 -2.00", "Ru -2.72 -3.13 -2.00"]}, "run_times": ["the ground state of a slab in VASP, in PBEsol and then RPBE and then r²SCAN (68 atoms): 1,640 s on 16 vCPUs (AMD EPYC).", "a core hole of a slab in VASP, in PBEsol and then RPBE and then r²SCAN, 3 runs (68 atoms): 1,329 to 2,134 s each on 16 vCPUs (AMD EPYC, Intel Xeon)."]}